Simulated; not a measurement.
{"material": "amorphous GaNbO₄ on GaN", "family": "amorphous insulators on GaN and silicon carbide", "design": {"channel": "GaN", "host": "Nb", "guest": "Ga", "share": 0.5, "nitrogen": 0}, "what": "one periodic stack of amorphous GaNbO₄ and GaN(0001), with two interfaces", "formula": "Ga139Nb19H18N120O85", "method": "Quenched from the melt with the learned potential PET-MAD, and partly relaxed in r²SCAN with the channel's inner planes held. The barriers use this stack's line-up, HSE06 edges for the channel, and dielectric-dependent PBE0 edges for the vibrating glass. The channel is two mirrored halves, whose backs are capped with hydrogen and face each other across a gap.", "check_against_measurements": {"summary": "Barriers for holes were compared with 18 photoemission values from three groups, mostly of simple oxides on GaN. A change of insulator within one group's values was 0.63 eV off, against 1.03 eV for predicting no change, but among the metal oxides alone it was hardly better than predicting no change. Barriers for electrons failed the same check (1.6 eV off, no better than no change), and oxynitrides, the interface's own dipole and the other properties are unchecked.", "properties": {"barrier for holes": {"bar": "missed, with an error in a change of 0.63 eV, where 0.5 was allowed and predicting no change gives 1.03", "least_change_taken_as_resolved": "0.65 eV"}}, "failed": {"barrier for electrons": "an error in a change of 1.63 eV, against a bar of 0.50 and 1.60 for predicting no change"}}, "known_limit": "Against 12 measured cases on GaN and SiC, ten of this method's conduction edges were within about 0.8 eV, as often high as low. MgO's was about 3 eV too low, and that of an oxide of Al and Ti 1.5 eV too high. So a change in the barrier for electrons between insulators was no better than predicting none.", "caveats": ["By our own rule, a cell is partly crystallised if its cations' strongest Bragg peak is over half a perfect crystal's. Glassy ones have 0.15 to 0.4 of it, and some lie between.", "The hybrid's gaps of these glasses can miss those of real films by about 2 eV either way. Silica's is 9.9 eV against a measured 8.9 (Afanas'ev and Stesmans, 2000), and MgO's barriers on GaN are 2.3 eV for holes and 0.1 for electrons, against a measured 1.2 and 2.8 (Supardan and colleagues, 2019)."], "against_photoemission": "This very pair wasn't compared. In the check's Ga₂O₃ on GaN, the insulator's conduction edge over the channel's valence edge is 0.38 eV below one group's measured value, and the barrier for holes is within 0.1 eV of one group's measured value. This design may miss by another amount.", "quench_ps": 13.8, "partly_crystallised": false, "strongest_bragg_peak_of_the_cations": 0.233, "barriers_ev": {"electrons": 1.066, "holes": 1.414}, "r2scan_gap_at_one_k_point_ev": 2.364, "largest_force_left_ev_angstrom": 0.059, "structure_from_learned_potential": {"lattice_angstrom": [[9.567, 5.524, 0.0], [-9.567, 5.524, 0.0], [0.0, 0.0, 48.86]], "sites_fractional": [["Ga", 0.9962, 0.4977, 0.5732], ["Ga", 0.1649, 0.8338, 0.5738], ["Ga", 0.0041, 0.0012, 0.5751], ["Ga", 0.1648, 0.3332, 0.5727], ["Ga", 0.3335, 0.6668, 0.5747], ["Ga", 0.3371, 0.1653, 0.5734], ["Ga", 0.4984, 0.4977, 0.573], ["Ga", 0.6642, 0.8301, 0.576], ["Ga", 0.4959, 0.9971, 0.5764], ["Ga", 0.6679, 0.3367, 0.5757], ["Ga", 0.8346, 0.6716, 0.5712], ["Ga", 0.8297, 0.1594, 0.5743], ["N", 0.166, 0.6654, 0.5617], ["N", 0.3324, 0.9981, 0.5604], ["N", 0.17, 0.1681, 0.5614], ["N", 0.332, 0.4998, 0.5605], ["N", 0.5003, 0.8323, 0.5619], ["N", 0.5021, 0.3333, 0.5609], ["N", 0.6635, 0.666, 0.5608], ["N", 0.833, 0.9936, 0.5615], ["N", 0.6647, 0.167, 0.5627], ["N", 0.8324, 0.5013, 0.5609], ["N", 0.0031, 0.8378, 0.5595], ["N", 0.9943, 0.3289, 0.5607], ["Ga", 0.1671, 0.667, 0.5214], ["Ga", 0.3336, 0.9996, 0.5211], ["Ga", 0.167, 0.1663, 0.5213], ["Ga", 0.3333, 0.5003, 0.5209], ["Ga", 0.5005, 0.8336, 0.5218], ["Ga", 0.5006, 0.3332, 0.5211], ["Ga", 0.6659, 0.6673, 0.521], ["Ga", 0.8333, 0.9984, 0.5216], ["Ga", 0.6659, 0.1665, 0.5221], ["Ga", 0.8328, 0.4995, 0.5209], ["Ga", 0.0013, 0.835, 0.5205], ["Ga", 0.9988, 0.3322, 0.521], ["N", 0.0, 0.5, 0.508], ["N", 0.1667, 0.8333, 0.508], ["N", 0.0, 0.0, 0.508], ["N", 0.1667, 0.3333, 0.508], ["N", 0.3333, 0.6667, 0.508], ["N", 0.3333, 0.1667, 0.508], ["N", 0.5, 0.5, 0.508], ["N", 0.6667, 0.8333, 0.508], ["N", 0.5, 0.0, 0.508], ["N", 0.6667, 0.3333, 0.508], ["N", 0.8333, 0.6667, 0.508], ["N", 0.8333, 0.1667, 0.508], ["Ga", 0.0, 0.5, 0.4679], ["Ga", 0.1667, 0.8333, 0.4679], ["Ga", 0.0, 0.0, 0.4679], ["Ga", 0.1667, 0.3333, 0.4679], ["Ga", 0.3333, 0.6667, 0.4679], ["Ga", 0.3333, 0.1667, 0.4679], ["Ga", 0.5, 0.5, 0.4679], ["Ga", 0.6667, 0.8333, 0.4679], ["Ga", 0.5, 0.0, 0.4679], ["Ga", 0.6667, 0.3333, 0.4679], ["Ga", 0.8333, 0.6667, 0.4679], ["Ga", 0.8333, 0.1667, 0.4679], ["N", 0.1667, 0.6667, 0.4548], ["N", 0.3333, 1.0, 0.4548], ["N", 0.1667, 0.1667, 0.4548], ["N", 0.3333, 0.5, 0.4548], ["N", 0.5, 0.8333, 0.4548], ["N", 0.5, 0.3333, 0.4548], ["N", 0.6667, 0.6667, 0.4548], ["N", 0.8333, 1.0, 0.4548], ["N", 0.6667, 0.1667, 0.4548], ["N", 0.8333, 0.5, 0.4548], ["N", 0.0, 0.8333, 0.4548], ["N", 1.0, 0.3333, 0.4548], ["Ga", 0.1667, 0.6667, 0.4148], ["Ga", 0.3333, 1.0, 0.4148], ["Ga", 0.1667, 0.1667, 0.4148], ["Ga", 0.3333, 0.5, 0.4148], ["Ga", 0.5, 0.8333, 0.4148], ["Ga", 0.5, 0.3333, 0.4148], ["Ga", 0.6667, 0.6667, 0.4148], ["Ga", 0.8333, 1.0, 0.4148], ["Ga", 0.6667, 0.1667, 0.4148], ["Ga", 0.8333, 0.5, 0.4148], ["Ga", 0.0, 0.8333, 0.4148], ["Ga", 1.0, 0.3333, 0.4148], ["N", 0.0, 0.5, 0.4017], ["N", 0.1667, 0.8333, 0.4017], ["N", 0.0, 0.0, 0.4017], ["N", 0.1667, 0.3333, 0.4017], ["N", 0.3333, 0.6667, 0.4017], ["N", 0.3333, 0.1667, 0.4017], ["N", 0.5, 0.5, 0.4017], ["N", 0.6667, 0.8333, 0.4017], ["N", 0.5, 0.0, 0.4017], ["N", 0.6667, 0.3333, 0.4017], ["N", 0.8333, 0.6667, 0.4017], ["N", 0.8333, 0.1667, 0.4017], ["Ga", 0.0, 0.5, 0.3616], ["Ga", 0.1667, 0.8333, 0.3616], ["Ga", 0.0, 0.0, 0.3616], ["Ga", 0.1667, 0.3333, 0.3616], ["Ga", 0.3333, 0.6667, 0.3616], ["Ga", 0.3333, 0.1667, 0.3616], ["Ga", 0.5, 0.5, 0.3616], ["Ga", 0.6667, 0.8333, 0.3616], ["Ga", 0.5, 0.0, 0.3616], ["Ga", 0.6667, 0.3333, 0.3616], ["Ga", 0.8333, 0.6667, 0.3616], ["Ga", 0.8333, 0.1667, 0.3616], ["N", 0.1667, 0.6667, 0.3485], ["N", 0.3333, 1.0, 0.3485], ["N", 0.1667, 0.1667, 0.3485], ["N", 0.3333, 0.5, 0.3485], ["N", 0.5, 0.8333, 0.3485], ["N", 0.5, 0.3333, 0.3485], ["N", 0.6667, 0.6667, 0.3485], ["N", 0.8333, 1.0, 0.3485], ["N", 0.6667, 0.1667, 0.3485], ["N", 0.8333, 0.5, 0.3485], ["N", 0.0, 0.8333, 0.3485], ["N", 1.0, 0.3333, 0.3485], ["H", 0.3333, 1.0, 0.3276], ["H", 0.1667, 0.1667, 0.3276], ["H", 0.3333, 0.5, 0.3276], ["H", 0.5, 0.8333, 0.3276], ["H", 0.6667, 0.6667, 0.3276], ["H", 0.6667, 0.1667, 0.3276], ["H", 0.8333, 0.5, 0.3276], ["H", 0.0, 0.8333, 0.3276], ["H", 1.0, 0.3333, 0.3276], ["Ga", 0.0005, 0.5048, 0.9987], ["Ga", 0.1675, 0.8366, 0.0007], ["Ga", 0.9989, 0.0031, 0.9987], ["Ga", 0.1639, 0.3365, 0.9994], ["Ga", 0.3359, 0.6713, 0.0012], ["Ga", 0.3352, 0.1687, 0.0009], ["Ga", 0.5, 0.4993, 0.0005], ["Ga", 0.6685, 0.8368, 0.9999], ["Ga", 0.4988, 0.9999, 0.9995], ["Ga", 0.6647, 0.3352, 0.0004], ["Ga", 0.8315, 0.6684, 0.0022], ["Ga", 0.8281, 0.1669, 0.0011], ["N", 0.1664, 0.6692, 0.0132], ["N", 0.3317, 0.0008, 0.0138], ["N", 0.1659, 0.1697, 0.0116], ["N", 0.3322, 0.5005, 0.0129], ["N", 0.5031, 0.8351, 0.0133], ["N", 0.4985, 0.3339, 0.0142], ["N", 0.6654, 0.6695, 0.0137], ["N", 0.8342, 0.0023, 0.0134], ["N", 0.6633, 0.1677, 0.0134], ["N", 0.8344, 0.5016, 0.013], ["N", 0.0005, 0.8382, 0.0128], ["N", 0.9961, 0.3358, 0.0124], ["Ga", 0.1663, 0.6669, 0.0531], ["Ga", 0.3335, 0.0001, 0.0533], ["Ga", 0.1665, 0.167, 0.0525], ["Ga", 0.3334, 0.4998, 0.0529], ["Ga", 0.5009, 0.8339, 0.0531], ["Ga", 0.5, 0.3334, 0.0535], ["Ga", 0.6661, 0.6672, 0.0534], ["Ga", 0.8335, 0.9998, 0.0531], ["Ga", 0.6658, 0.1665, 0.0531], ["Ga", 0.8338, 0.4997, 0.0531], ["Ga", 0.0006, 0.8347, 0.0531], ["Ga", 0.9995, 0.334, 0.0528], ["N", 0.0, 0.5, 0.0663], ["N", 0.1667, 0.8333, 0.0663], ["N", 0.0, 0.0, 0.0663], ["N", 0.1667, 0.3333, 0.0663], ["N", 0.3333, 0.6667, 0.0663], ["N", 0.3333, 0.1667, 0.0663], ["N", 0.5, 0.5, 0.0663], ["N", 0.6667, 0.8333, 0.0663], ["N", 0.5, 0.0, 0.0663], ["N", 0.6667, 0.3333, 0.0663], ["N", 0.8333, 0.6667, 0.0663], ["N", 0.8333, 0.1667, 0.0663], ["Ga", 0.0, 0.5, 0.1063], ["Ga", 0.1667, 0.8333, 0.1063], ["Ga", 0.0, 0.0, 0.1063], ["Ga", 0.1667, 0.3333, 0.1063], ["Ga", 0.3333, 0.6667, 0.1063], ["Ga", 0.3333, 0.1667, 0.1063], ["Ga", 0.5, 0.5, 0.1063], ["Ga", 0.6667, 0.8333, 0.1063], ["Ga", 0.5, 0.0, 0.1063], ["Ga", 0.6667, 0.3333, 0.1063], ["Ga", 0.8333, 0.6667, 0.1063], ["Ga", 0.8333, 0.1667, 0.1063], ["N", 0.1667, 0.6667, 0.1194], ["N", 0.3333, 1.0, 0.1194], ["N", 0.1667, 0.1667, 0.1194], ["N", 0.3333, 0.5, 0.1194], ["N", 0.5, 0.8333, 0.1194], ["N", 0.5, 0.3333, 0.1194], ["N", 0.6667, 0.6667, 0.1194], ["N", 0.8333, 1.0, 0.1194], ["N", 0.6667, 0.1667, 0.1194], ["N", 0.8333, 0.5, 0.1194], ["N", 0.0, 0.8333, 0.1194], ["N", 1.0, 0.3333, 0.1194], ["Ga", 0.1667, 0.6667, 0.1595], ["Ga", 0.3333, 1.0, 0.1595], ["Ga", 0.1667, 0.1667, 0.1595], ["Ga", 0.3333, 0.5, 0.1595], ["Ga", 0.5, 0.8333, 0.1595], ["Ga", 0.5, 0.3333, 0.1595], ["Ga", 0.6667, 0.6667, 0.1595], ["Ga", 0.8333, 1.0, 0.1595], ["Ga", 0.6667, 0.1667, 0.1595], ["Ga", 0.8333, 0.5, 0.1595], ["Ga", 0.0, 0.8333, 0.1595], ["Ga", 1.0, 0.3333, 0.1595], ["N", 0.0, 0.5, 0.1726], ["N", 0.1667, 0.8333, 0.1726], ["N", 0.0, 0.0, 0.1726], ["N", 0.1667, 0.3333, 0.1726], ["N", 0.3333, 0.6667, 0.1726], ["N", 0.3333, 0.1667, 0.1726], ["N", 0.5, 0.5, 0.1726], ["N", 0.6667, 0.8333, 0.1726], ["N", 0.5, 0.0, 0.1726], ["N", 0.6667, 0.3333, 0.1726], ["N", 0.8333, 0.6667, 0.1726], ["N", 0.8333, 0.1667, 0.1726], ["Ga", 0.0, 0.5, 0.2126], ["Ga", 0.1667, 0.8333, 0.2126], ["Ga", 0.0, 0.0, 0.2126], ["Ga", 0.1667, 0.3333, 0.2126], ["Ga", 0.3333, 0.6667, 0.2126], ["Ga", 0.3333, 0.1667, 0.2126], ["Ga", 0.5, 0.5, 0.2126], ["Ga", 0.6667, 0.8333, 0.2126], ["Ga", 0.5, 0.0, 0.2126], ["Ga", 0.6667, 0.3333, 0.2126], ["Ga", 0.8333, 0.6667, 0.2126], ["Ga", 0.8333, 0.1667, 0.2126], ["N", 0.1667, 0.6667, 0.2257], ["N", 0.3333, 1.0, 0.2257], ["N", 0.1667, 0.1667, 0.2257], ["N", 0.3333, 0.5, 0.2257], ["N", 0.5, 0.8333, 0.2257], ["N", 0.5, 0.3333, 0.2257], ["N", 0.6667, 0.6667, 0.2257], ["N", 0.8333, 1.0, 0.2257], ["N", 0.6667, 0.1667, 0.2257], ["N", 0.8333, 0.5, 0.2257], ["N", 0.0, 0.8333, 0.2257], ["N", 1.0, 0.3333, 0.2257], ["H", 0.3333, 1.0, 0.2466], ["H", 0.1667, 0.1667, 0.2466], ["H", 0.3333, 0.5, 0.2466], ["H", 0.5, 0.8333, 0.2466], ["H", 0.6667, 0.6667, 0.2466], ["H", 0.6667, 0.1667, 0.2466], ["H", 0.8333, 0.5, 0.2466], ["H", 0.0, 0.8333, 0.2466], ["H", 1.0, 0.3333, 0.2466], ["O", 0.6969, 0.2227, 0.7055], ["O", 0.7943, 0.1266, 0.9638], ["O", 0.8626, 0.7227, 0.607], ["O", 0.9909, 0.4863, 0.6112], ["Nb", 0.305, 0.575, 0.8797], ["O", 0.4776, 0.9564, 0.7783], ["Nb", 0.9783, 0.8049, 0.6364], ["Ga", 0.1236, 0.1876, 0.6333], ["O", 0.03, 0.3068, 0.7603], ["O", 0.9398, 0.5193, 0.8582], ["O", 0.3169, 0.5172, 0.9173], ["O", 0.7979, 0.0979, 0.6102], ["O", 0.3523, 0.1584, 0.9631], ["O", 0.7437, 0.798, 0.806], ["Nb", 0.8709, 0.9766, 0.8244], ["O", 0.3195, 0.6612, 0.9634], ["Nb", 0.3545, 0.2055, 0.7321], ["Nb", 0.1623, 0.3621, 0.7297], ["O", 0.6743, 0.3722, 0.6137], ["O", 0.324, 0.632, 0.6127], ["O", 0.9655, 0.8992, 0.8372], ["O", 0.3707, 0.1682, 0.611], ["O", 0.2892, 0.275, 0.6505], ["Ga", 0.3314, 0.9845, 0.9485], ["Nb", 0.8387, 0.0234, 0.9414], ["O", 0.1986, 0.0818, 0.7074], ["O", 0.7638, 0.9153, 0.9057], ["Nb", 0.1923, 0.5216, 0.9421], ["Ga", 0.9635, 0.2989, 0.6709], ["O", 0.0152, 0.0956, 0.7977], ["O", 0.4457, 0.59, 0.6642], ["O", 0.1731, 0.9455, 0.6563], ["O", 0.8607, 0.8645, 0.6533], ["Nb", 0.2908, 0.9012, 0.7832], ["O", 0.9095, 0.5109, 0.7293], ["O", 0.6544, 0.338, 0.9632], ["Nb", 0.7304, 0.3456, 0.733], ["O", 0.4802, 0.5628, 0.8671], ["O", 0.155, 0.8513, 0.6111], ["Ga", 0.4882, 0.3365, 0.6303], ["Nb", 0.2108, 0.9626, 0.8485], ["O", 0.0243, 0.5433, 0.9601], ["O", 0.6782, 0.0082, 0.6637], ["O", 0.9778, 0.4556, 0.8028], ["O", 0.3914, 0.0169, 0.8608], ["O", 0.1743, 0.7877, 0.703], ["O", 0.3108, 0.266, 0.8181], ["O", 0.405, 0.0902, 0.9169], ["Ga", 0.4235, 0.3834, 0.8801], ["O", 0.9234, 0.6292, 0.6511], ["O", 0.8361, 0.6784, 0.9642], ["O", 0.2062, 0.9874, 0.8094], ["O", 0.3284, 0.3623, 0.7109], ["Nb", 0.7743, 0.6629, 0.8238], ["O", 0.6381, 0.2978, 0.9087], ["Ga", 0.0238, 0.6333, 0.8881], ["O", 0.1088, 0.4657, 0.662], ["Nb", 0.5544, 0.1438, 0.8845], ["Nb", 0.7969, 0.0875, 0.8802], ["O", 0.7261, 0.1967, 0.8633], ["O", 0.0223, 0.02, 0.6133], ["O", 0.4939, 0.491, 0.6109], ["Nb", 0.9737, 0.283, 0.7963], ["O", 0.1428, 0.3622, 0.9623], ["O", 0.1457, 0.5821, 0.9038], ["O", 0.6312, 0.4889, 0.8145], ["Nb", 0.0594, 0.6036, 0.8288], ["O", 0.2995, 0.0833, 0.7647], ["O", 0.1416, 0.3324, 0.6102], ["O", 0.9555, 0.1368, 0.853], ["O", 0.1793, 0.7734, 0.7575], ["O", 0.7199, 0.9178, 0.8552], ["O", 0.1841, 0.0977, 0.8634], ["O", 0.9813, 0.0206, 0.9602], ["O", 0.4356, 0.0544, 0.6644], ["O", 0.1575, 0.8451, 0.9616], ["O", 0.8016, 0.2991, 0.6573], ["O", 0.1959, 0.5424, 0.7294], ["Ga", 0.4967, 0.3074, 0.8245], ["O", 0.7332, 0.2545, 0.764], ["Ga", 0.4061, 0.4174, 0.6752], ["O", 0.4621, 0.7541, 0.8841], ["O", 0.91, 0.1684, 0.9116], ["Ga", 0.102, 0.6443, 0.7289], ["Ga", 0.6281, 0.1457, 0.6708], ["O", 0.2467, 0.3676, 0.873], ["Nb", 0.7871, 0.9828, 0.6389], ["O", 0.4599, 0.9646, 0.6123], ["Ga", 0.2073, 0.1513, 0.7892], ["Ga", 0.3291, 0.9941, 0.6284], ["Nb", 0.6368, 0.7428, 0.8825], ["Ga", 0.1532, 0.493, 0.6268], ["O", 0.9646, 0.1484, 0.6542], ["O", 0.1154, 0.7787, 0.8616], ["O", 0.523, 0.176, 0.8093], ["Nb", 0.5106, 0.2836, 0.9374], ["O", 0.7465, 0.6828, 0.8607], ["O", 0.5563, 0.3447, 0.7356], ["O", 0.0205, 0.2736, 0.7055], ["O", 0.9534, 0.6948, 0.9129], ["O", 0.6132, 0.0296, 0.9003], ["O", 0.6411, 0.808, 0.6153], ["O", 0.5266, 0.4987, 0.9638], ["Ga", 0.4871, 0.6391, 0.6294], ["Ga", 0.9915, 0.6866, 0.9477], ["O", 0.4402, 0.3702, 0.9164], ["O", 0.504, 0.2976, 0.8622], ["Ga", 0.8387, 0.4528, 0.635], ["O", 0.9402, 0.671, 0.8127], ["O", 0.5478, 0.3798, 0.6655], ["Nb", 0.2663, 0.9713, 0.6915], ["O", 0.7896, 0.1216, 0.8048], ["O", 0.4701, 0.9693, 0.9634], ["O", 0.2065, 0.5859, 0.8494], ["O", 0.6938, 0.8351, 0.9612], ["O", 0.1211, 0.3397, 0.8189], ["Ga", 0.6683, 0.6592, 0.9497], ["O", 0.6444, 0.6535, 0.9131], ["Ga", 0.6287, 0.1232, 0.7916], ["O", 0.2298, 0.7707, 0.8121], ["O", 0.4143, 0.0795, 0.7178], ["O", 0.2375, 0.2618, 0.7561], ["Ga", 0.1612, 0.2411, 0.8456]]}, "structure_after_r2scan": {"lattice_angstrom": [[9.567, 5.524, 0.0], [-9.567, 5.524, 0.0], [0.0, 0.0, 48.86]], "sites_fractional": [["Ga", 0.9974, 0.4966, 0.5733], ["Ga", 0.1653, 0.8325, 0.5736], ["Ga", 0.0056, 0.0007, 0.5752], ["Ga", 0.166, 0.3324, 0.5727], ["Ga", 0.3348, 0.666, 0.5747], ["Ga", 0.3384, 0.1644, 0.5736], ["Ga", 0.4995, 0.4968, 0.5732], ["Ga", 0.6659, 0.83, 0.5759], ["Ga", 0.4969, 0.9958, 0.5763], ["Ga", 0.6695, 0.3358, 0.5758], ["Ga", 0.8357, 0.6707, 0.5714], ["Ga", 0.8312, 0.1586, 0.5745], ["N", 0.167, 0.6644, 0.5618], ["N", 0.3332, 0.9973, 0.5605], ["N", 0.1714, 0.1675, 0.5614], ["N", 0.3334, 0.4992, 0.5606], ["N", 0.5016, 0.8315, 0.5619], ["N", 0.5034, 0.3326, 0.561], ["N", 0.6649, 0.6655, 0.561], ["N", 0.8343, 0.9932, 0.5615], ["N", 0.6661, 0.1661, 0.5628], ["N", 0.8337, 0.5006, 0.561], ["N", 0.0036, 0.8371, 0.5596], ["N", 0.9956, 0.3282, 0.5608], ["Ga", 0.1672, 0.6668, 0.5214], ["Ga", 0.3336, 0.9996, 0.5211], ["Ga", 0.1673, 0.1663, 0.5213], ["Ga", 0.3334, 0.5002, 0.521], ["Ga", 0.5006, 0.8335, 0.5218], ["Ga", 0.5007, 0.3332, 0.5212], ["Ga", 0.6661, 0.6673, 0.5211], ["Ga", 0.8334, 0.9983, 0.5216], ["Ga", 0.6661, 0.1664, 0.5222], ["Ga", 0.8329, 0.4995, 0.521], ["Ga", 0.0013, 0.835, 0.5205], ["Ga", 0.9988, 0.3322, 0.521], ["N", 0.0, 0.5, 0.508], ["N", 0.1667, 0.8333, 0.508], ["N", 0.0, 0.0, 0.508], ["N", 0.1667, 0.3333, 0.508], ["N", 0.3333, 0.6667, 0.508], ["N", 0.3333, 0.1667, 0.508], ["N", 0.5, 0.5, 0.508], ["N", 0.6667, 0.8333, 0.508], ["N", 0.5, 0.0, 0.508], ["N", 0.6667, 0.3333, 0.508], ["N", 0.8333, 0.6667, 0.508], ["N", 0.8333, 0.1667, 0.508], ["Ga", 0.0, 0.5, 0.4679], ["Ga", 0.1667, 0.8333, 0.4679], ["Ga", 0.0, 0.0, 0.4679], ["Ga", 0.1667, 0.3333, 0.4679], ["Ga", 0.3333, 0.6667, 0.4679], ["Ga", 0.3333, 0.1667, 0.4679], ["Ga", 0.5, 0.5, 0.4679], ["Ga", 0.6667, 0.8333, 0.4679], ["Ga", 0.5, 0.0, 0.4679], ["Ga", 0.6667, 0.3333, 0.4679], ["Ga", 0.8333, 0.6667, 0.4679], ["Ga", 0.8333, 0.1667, 0.4679], ["N", 0.1667, 0.6667, 0.4548], ["N", 0.3333, 1.0, 0.4548], ["N", 0.1667, 0.1667, 0.4548], ["N", 0.3333, 0.5, 0.4548], ["N", 0.5, 0.8333, 0.4548], ["N", 0.5, 0.3333, 0.4548], ["N", 0.6667, 0.6667, 0.4548], ["N", 0.8333, 1.0, 0.4548], ["N", 0.6667, 0.1667, 0.4548], ["N", 0.8333, 0.5, 0.4548], ["N", 0.0, 0.8333, 0.4548], ["N", 1.0, 0.3333, 0.4548], ["Ga", 0.1667, 0.6667, 0.4148], ["Ga", 0.3333, 1.0, 0.4148], ["Ga", 0.1667, 0.1667, 0.4148], ["Ga", 0.3333, 0.5, 0.4148], ["Ga", 0.5, 0.8333, 0.4148], ["Ga", 0.5, 0.3333, 0.4148], ["Ga", 0.6667, 0.6667, 0.4148], ["Ga", 0.8333, 1.0, 0.4148], ["Ga", 0.6667, 0.1667, 0.4148], ["Ga", 0.8333, 0.5, 0.4148], ["Ga", 0.0, 0.8333, 0.4148], ["Ga", 1.0, 0.3333, 0.4148], ["N", 0.0, 0.5, 0.4017], ["N", 0.1667, 0.8333, 0.4017], ["N", 0.0, 0.0, 0.4017], ["N", 0.1667, 0.3333, 0.4017], ["N", 0.3333, 0.6667, 0.4017], ["N", 0.3333, 0.1667, 0.4017], ["N", 0.5, 0.5, 0.4017], ["N", 0.6667, 0.8333, 0.4017], ["N", 0.5, 0.0, 0.4017], ["N", 0.6667, 0.3333, 0.4017], ["N", 0.8333, 0.6667, 0.4017], ["N", 0.8333, 0.1667, 0.4017], ["Ga", 0.0, 0.5, 0.3616], ["Ga", 0.1667, 0.8333, 0.3616], ["Ga", 0.0, 0.0, 0.3616], ["Ga", 0.1667, 0.3333, 0.3616], ["Ga", 0.3333, 0.6667, 0.3616], ["Ga", 0.3333, 0.1667, 0.3616], ["Ga", 0.5, 0.5, 0.3616], ["Ga", 0.6667, 0.8333, 0.3616], ["Ga", 0.5, 0.0, 0.3616], ["Ga", 0.6667, 0.3333, 0.3616], ["Ga", 0.8333, 0.6667, 0.3616], ["Ga", 0.8333, 0.1667, 0.3616], ["N", 0.1667, 0.6667, 0.3485], ["N", 0.3333, 1.0, 0.3485], ["N", 0.1667, 0.1667, 0.3485], ["N", 0.3333, 0.5, 0.3485], ["N", 0.5, 0.8333, 0.3485], ["N", 0.5, 0.3333, 0.3485], ["N", 0.6667, 0.6667, 0.3485], ["N", 0.8333, 1.0, 0.3485], ["N", 0.6667, 0.1667, 0.3485], ["N", 0.8333, 0.5, 0.3485], ["N", 0.0, 0.8333, 0.3485], ["N", 1.0, 0.3333, 0.3485], ["H", 0.3333, 1.0, 0.3276], ["H", 0.1667, 0.1667, 0.3276], ["H", 0.3333, 0.5, 0.3276], ["H", 0.5, 0.8333, 0.3276], ["H", 0.6667, 0.6667, 0.3276], ["H", 0.6667, 0.1667, 0.3276], ["H", 0.8333, 0.5, 0.3276], ["H", 0.0, 0.8333, 0.3276], ["H", 1.0, 0.3333, 0.3276], ["Ga", 0.001, 0.5037, 0.9987], ["Ga", 0.1675, 0.8359, 0.0006], ["Ga", 0.9993, 0.003, 0.9987], ["Ga", 0.1647, 0.3365, 0.9995], ["Ga", 0.3354, 0.6702, 0.0011], ["Ga", 0.3361, 0.1683, 0.0003], ["Ga", 0.5003, 0.4997, 0.0006], ["Ga", 0.669, 0.8358, 0.9998], ["Ga", 0.4989, 0.9993, 0.9993], ["Ga", 0.6649, 0.335, 0.0002], ["Ga", 0.832, 0.668, 0.0022], ["Ga", 0.8284, 0.1659, 0.0009], ["N", 0.1667, 0.669, 0.0133], ["N", 0.332, 0.0005, 0.0137], ["N", 0.1669, 0.1695, 0.0115], ["N", 0.3324, 0.5005, 0.013], ["N", 0.5033, 0.8345, 0.0131], ["N", 0.4988, 0.3335, 0.014], ["N", 0.6665, 0.6694, 0.0138], ["N", 0.8346, 0.0017, 0.0134], ["N", 0.6637, 0.1674, 0.0132], ["N", 0.8346, 0.501, 0.0129], ["N", 0.001, 0.8381, 0.0128], ["N", 0.9964, 0.335, 0.0124], ["Ga", 0.1664, 0.6669, 0.0531], ["Ga", 0.3334, 0.0001, 0.0532], ["Ga", 0.1667, 0.167, 0.0524], ["Ga", 0.3333, 0.4999, 0.053], ["Ga", 0.5009, 0.8338, 0.053], ["Ga", 0.4999, 0.3332, 0.0534], ["Ga", 0.6663, 0.6673, 0.0534], ["Ga", 0.8335, 0.9998, 0.0531], ["Ga", 0.6658, 0.1666, 0.053], ["Ga", 0.8337, 0.4995, 0.053], ["Ga", 0.0006, 0.8348, 0.053], ["Ga", 0.9994, 0.3338, 0.0527], ["N", 0.0, 0.5, 0.0663], ["N", 0.1667, 0.8333, 0.0663], ["N", 0.0, 0.0, 0.0663], ["N", 0.1667, 0.3333, 0.0663], ["N", 0.3333, 0.6667, 0.0663], ["N", 0.3333, 0.1667, 0.0663], ["N", 0.5, 0.5, 0.0663], ["N", 0.6667, 0.8333, 0.0663], ["N", 0.5, 0.0, 0.0663], ["N", 0.6667, 0.3333, 0.0663], ["N", 0.8333, 0.6667, 0.0663], ["N", 0.8333, 0.1667, 0.0663], ["Ga", 0.0, 0.5, 0.1063], ["Ga", 0.1667, 0.8333, 0.1063], ["Ga", 0.0, 0.0, 0.1063], ["Ga", 0.1667, 0.3333, 0.1063], ["Ga", 0.3333, 0.6667, 0.1063], ["Ga", 0.3333, 0.1667, 0.1063], ["Ga", 0.5, 0.5, 0.1063], ["Ga", 0.6667, 0.8333, 0.1063], ["Ga", 0.5, 0.0, 0.1063], ["Ga", 0.6667, 0.3333, 0.1063], ["Ga", 0.8333, 0.6667, 0.1063], ["Ga", 0.8333, 0.1667, 0.1063], ["N", 0.1667, 0.6667, 0.1194], ["N", 0.3333, 1.0, 0.1194], ["N", 0.1667, 0.1667, 0.1194], ["N", 0.3333, 0.5, 0.1194], ["N", 0.5, 0.8333, 0.1194], ["N", 0.5, 0.3333, 0.1194], ["N", 0.6667, 0.6667, 0.1194], ["N", 0.8333, 1.0, 0.1194], ["N", 0.6667, 0.1667, 0.1194], ["N", 0.8333, 0.5, 0.1194], ["N", 0.0, 0.8333, 0.1194], ["N", 1.0, 0.3333, 0.1194], ["Ga", 0.1667, 0.6667, 0.1595], ["Ga", 0.3333, 1.0, 0.1595], ["Ga", 0.1667, 0.1667, 0.1595], ["Ga", 0.3333, 0.5, 0.1595], ["Ga", 0.5, 0.8333, 0.1595], ["Ga", 0.5, 0.3333, 0.1595], ["Ga", 0.6667, 0.6667, 0.1595], ["Ga", 0.8333, 1.0, 0.1595], ["Ga", 0.6667, 0.1667, 0.1595], ["Ga", 0.8333, 0.5, 0.1595], ["Ga", 0.0, 0.8333, 0.1595], ["Ga", 1.0, 0.3333, 0.1595], ["N", 0.0, 0.5, 0.1726], ["N", 0.1667, 0.8333, 0.1726], ["N", 0.0, 0.0, 0.1726], ["N", 0.1667, 0.3333, 0.1726], ["N", 0.3333, 0.6667, 0.1726], ["N", 0.3333, 0.1667, 0.1726], ["N", 0.5, 0.5, 0.1726], ["N", 0.6667, 0.8333, 0.1726], ["N", 0.5, 0.0, 0.1726], ["N", 0.6667, 0.3333, 0.1726], ["N", 0.8333, 0.6667, 0.1726], ["N", 0.8333, 0.1667, 0.1726], ["Ga", 0.0, 0.5, 0.2126], ["Ga", 0.1667, 0.8333, 0.2126], ["Ga", 0.0, 0.0, 0.2126], ["Ga", 0.1667, 0.3333, 0.2126], ["Ga", 0.3333, 0.6667, 0.2126], ["Ga", 0.3333, 0.1667, 0.2126], ["Ga", 0.5, 0.5, 0.2126], ["Ga", 0.6667, 0.8333, 0.2126], ["Ga", 0.5, 0.0, 0.2126], ["Ga", 0.6667, 0.3333, 0.2126], ["Ga", 0.8333, 0.6667, 0.2126], ["Ga", 0.8333, 0.1667, 0.2126], ["N", 0.1667, 0.6667, 0.2257], ["N", 0.3333, 1.0, 0.2257], ["N", 0.1667, 0.1667, 0.2257], ["N", 0.3333, 0.5, 0.2257], ["N", 0.5, 0.8333, 0.2257], ["N", 0.5, 0.3333, 0.2257], ["N", 0.6667, 0.6667, 0.2257], ["N", 0.8333, 1.0, 0.2257], ["N", 0.6667, 0.1667, 0.2257], ["N", 0.8333, 0.5, 0.2257], ["N", 0.0, 0.8333, 0.2257], ["N", 1.0, 0.3333, 0.2257], ["H", 0.3333, 1.0, 0.2466], ["H", 0.1667, 0.1667, 0.2466], ["H", 0.3333, 0.5, 0.2466], ["H", 0.5, 0.8333, 0.2466], ["H", 0.6667, 0.6667, 0.2466], ["H", 0.6667, 0.1667, 0.2466], ["H", 0.8333, 0.5, 0.2466], ["H", 0.0, 0.8333, 0.2466], ["H", 1.0, 0.3333, 0.2466], ["O", 0.7039, 0.2192, 0.7062], ["O", 0.7964, 0.1249, 0.9637], ["O", 0.8656, 0.7171, 0.6074], ["O", 0.9943, 0.4857, 0.6115], ["Nb", 0.3064, 0.5685, 0.8796], ["O", 0.4787, 0.9529, 0.7787], ["Nb", 0.9828, 0.801, 0.6365], ["Ga", 0.1296, 0.1878, 0.6332], ["O", 0.0398, 0.3083, 0.7608], ["O", 0.9433, 0.513, 0.858], ["O", 0.3187, 0.5133, 0.9174], ["O", 0.8057, 0.0999, 0.6105], ["O", 0.3522, 0.1538, 0.9626], ["O", 0.7402, 0.7953, 0.806], ["Nb", 0.8709, 0.9738, 0.8238], ["O", 0.3186, 0.6592, 0.9633], ["Nb", 0.3624, 0.2059, 0.7314], ["Nb", 0.1698, 0.3628, 0.7296], ["O", 0.6775, 0.3706, 0.6139], ["O", 0.3283, 0.6325, 0.6128], ["O", 0.9629, 0.8913, 0.8358], ["O", 0.3721, 0.1667, 0.6114], ["O", 0.2941, 0.2779, 0.6508], ["Ga", 0.33, 0.9801, 0.948], ["Nb", 0.8395, 0.0203, 0.9413], ["O", 0.2096, 0.0848, 0.7064], ["O", 0.7628, 0.9109, 0.9058], ["Nb", 0.1934, 0.5189, 0.9418], ["Ga", 0.9711, 0.299, 0.6709], ["O", 0.0167, 0.0954, 0.7976], ["O", 0.4562, 0.5937, 0.6644], ["O", 0.1795, 0.942, 0.6564], ["O", 0.8684, 0.8643, 0.6533], ["Nb", 0.2939, 0.9048, 0.7831], ["O", 0.9158, 0.5104, 0.7297], ["O", 0.6525, 0.3378, 0.9631], ["Nb", 0.7387, 0.3445, 0.7333], ["O", 0.4821, 0.5564, 0.8671], ["O", 0.1569, 0.8488, 0.611], ["Ga", 0.492, 0.3358, 0.6303], ["Nb", 0.2095, 0.9514, 0.8465], ["O", 0.0238, 0.5393, 0.9603], ["O", 0.6872, 0.0075, 0.664], ["O", 0.9874, 0.4568, 0.8028], ["O", 0.3888, 0.008, 0.8601], ["O", 0.1805, 0.789, 0.7042], ["O", 0.3145, 0.2686, 0.8174], ["O", 0.4046, 0.0839, 0.9163], ["Ga", 0.4253, 0.3774, 0.88], ["O", 0.9271, 0.6266, 0.6519], ["O", 0.8364, 0.6755, 0.9643], ["O", 0.2046, 0.991, 0.8077], ["O", 0.3364, 0.3645, 0.7109], ["Nb", 0.7751, 0.6617, 0.8231], ["O", 0.6375, 0.2892, 0.9079], ["Ga", 0.0237, 0.6267, 0.8881], ["O", 0.1173, 0.4656, 0.6622], ["Nb", 0.5521, 0.1367, 0.883], ["Nb", 0.7945, 0.0804, 0.88], ["O", 0.7241, 0.1895, 0.8625], ["O", 0.0262, 0.0195, 0.6133], ["O", 0.4977, 0.4912, 0.6111], ["Nb", 0.9767, 0.2809, 0.7961], ["O", 0.1441, 0.3608, 0.9624], ["O", 0.1475, 0.5779, 0.9037], ["O", 0.6312, 0.487, 0.8146], ["Nb", 0.0632, 0.6032, 0.8291], ["O", 0.3055, 0.0827, 0.7639], ["O", 0.146, 0.3324, 0.6102], ["O", 0.9555, 0.1293, 0.8531], ["O", 0.1813, 0.7684, 0.759], ["O", 0.72, 0.9117, 0.8553], ["O", 0.1852, 0.0892, 0.8611], ["O", 0.982, 0.0179, 0.9602], ["O", 0.4433, 0.0517, 0.6647], ["O", 0.157, 0.8409, 0.9615], ["O", 0.8083, 0.2992, 0.6578], ["O", 0.202, 0.5424, 0.7298], ["Ga", 0.4976, 0.3049, 0.824], ["O", 0.7417, 0.255, 0.7647], ["Ga", 0.4131, 0.4195, 0.6751], ["O", 0.4647, 0.7468, 0.8843], ["O", 0.9083, 0.1632, 0.9114], ["Ga", 0.1074, 0.6433, 0.7295], ["Ga", 0.6362, 0.1439, 0.6711], ["O", 0.248, 0.3615, 0.8729], ["Nb", 0.7954, 0.9832, 0.6389], ["O", 0.4628, 0.9643, 0.6122], ["Ga", 0.21, 0.1516, 0.7887], ["Ga", 0.3318, 0.9923, 0.6285], ["Nb", 0.6398, 0.7367, 0.8824], ["Ga", 0.1573, 0.4927, 0.6268], ["O", 0.972, 0.148, 0.6546], ["O", 0.1101, 0.773, 0.8622], ["O", 0.5241, 0.1728, 0.8089], ["Nb", 0.5122, 0.2763, 0.9365], ["O", 0.749, 0.6776, 0.8603], ["O", 0.5647, 0.3432, 0.7355], ["O", 0.0272, 0.2746, 0.7057], ["O", 0.9511, 0.6859, 0.913], ["O", 0.6111, 0.022, 0.8991], ["O", 0.6473, 0.809, 0.6152], ["O", 0.5247, 0.5028, 0.964], ["Ga", 0.4922, 0.6405, 0.6294], ["Ga", 0.9909, 0.6817, 0.9477], ["O", 0.4437, 0.367, 0.9163], ["O", 0.5028, 0.2895, 0.8619], ["Ga", 0.8418, 0.4511, 0.6352], ["O", 0.9385, 0.6642, 0.8126], ["O", 0.5528, 0.3787, 0.6656], ["Nb", 0.2756, 0.9703, 0.6915], ["O", 0.7916, 0.1183, 0.8048], ["O", 0.4723, 0.972, 0.9632], ["O", 0.2116, 0.5855, 0.8491], ["O", 0.6948, 0.8336, 0.9612], ["O", 0.121, 0.3359, 0.8195], ["Ga", 0.6691, 0.658, 0.9496], ["O", 0.6491, 0.649, 0.913], ["Ga", 0.6316, 0.1206, 0.7913], ["O", 0.231, 0.7865, 0.8151], ["O", 0.4222, 0.0789, 0.7177], ["O", 0.2425, 0.2591, 0.7555], ["Ga", 0.1629, 0.2355, 0.8452]]}, "definitions": "The barrier for holes is the channel's valence edge less the insulator's, and that for electrons is the insulator's conduction edge less the channel's. By our own rule, the glass's valence edge passes over one filled level for every 20 anions, which in oxides usually puts it 0.2 to 0.7 eV under the highest, and with nitrogen can put it further. Its conduction edge passes over up to as many empty levels that are spread over fewer than ten atoms.", "run_times": ["r²SCAN and HSE06 on the channel's crystal (4 atoms): 11 s on 16 vCPUs (Intel Xeon).", "melt, quench and vibrations of the glass with PET-MAD, 6 runs (108 atoms): 2,127 to 2,762 s each on 4 vCPUs (AMD EPYC).", "r²SCAN relaxation of the glass in the DFT code, 6 runs (108 atoms): 172 to 820 s each on 16 vCPUs (AMD EPYC, Intel Xeon).", "levels of the glass in the DFT code, once with HSE06 and twice with dielectric-dependent PBE0, 6 runs (108 atoms): 312 to 695 s each on 16 vCPUs (AMD EPYC, Intel Xeon).", "melt and quench of the insulator on the channel with PET-MAD, 10 runs (291 atoms): 817 to 1,413 s each on 16 vCPUs (AMD EPYC, Intel Xeon).", "r²SCAN relaxation of the stack in the DFT code, 10 runs (381 atoms): 419 to 1,259 s each on 16 vCPUs (AMD EPYC, Intel Xeon)."]}